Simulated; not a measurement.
{"formula": "CoPdTe6", "space_group": "R-3", "property": "orbital make-up of the electronic states", "method": {"name": "r²SCAN, with Löwdin's projections of the states", "program": "our DFT code", "known_error": "In our tests on 61 crystals, our DFT code and VASP agreed within 0.05 eV on a centre and 1 point on a share nine times in ten, but another choice of orbitals often changes a share by 10 to 60% of itself, and typically moves a centre by 0.1 eV, or by 0.3 for an early metal's d and 0.7 for a metal's p."}, "notes": ["Our DFT code projects the states on free atoms' orbitals, made orthogonal by Löwdin's method, and our own script averages over energy, so counts and shares are approximate.", "The values leave out spin–orbit coupling."], "caution": "The crystal's structure or ground state is in some doubt; see the notes after the results.", "structure": {"cell": {"a": 6.614, "c": 15.738}, "sites": [["Co", "3a", 0, 0, 0], ["Pd", "3b", 0, 0, 0.5], ["Te", "18f", 0.0125, 0.3679, 0.417]], "relaxed_in": "r²SCAN", "starting_structure": "a calculated one from the Alexandria database"}, "values": {"filled_shells": null, "shares_at_the_fermi_level_percent": null}, "ground_state": {"method": "r²SCAN", "program": "our DFT code", "energy_above_hull_meV_per_atom": 103, "magnetic_order": "ferromagnetic", "kind_of_order_is_decided_in_this_method": false}, "notes_on_the_results": {"notes": ["A run for this analysis departs from the ground state's: a moment differs by 0.18 μB. So one of the two isn't converged, or they are in different states. For that reason its figures, which follow, don't count as the crystal's values. Filled states per atom, of the shells that this analysis covers, with their centre, and in brackets their mean energies around the 10% and the 90% mark: Co 3d, 8.0 electrons at −2.03 eV (−3.79 to −0.85); Pd 4d, 9.2 electrons at −3.81 eV (−5.41 to −2.35); Te 5s, 1.9 electrons at −11.62 eV (−13.12 to −7.07); Te 5p, 4.1 electrons at −3.40 eV (−6.19 to −0.87). Energies are from the Fermi level, and states are counted down to −12 eV, or −17 for Te 5s and Te 5p. A shell may have gaps between its marks, and a little weight in a distant band can pull either one far out.", "A run for this analysis departs from the ground state's: a moment differs by 0.18 μB. So one of the two isn't converged, or they are in different states. For that reason its figures, which follow, don't count as the crystal's values. States at the Fermi level, per eV and per atom of each element: Co 3d 0.865, Pd 4d 0.376, Te 5s 0.032 and Te 5p 0.474. So the states there are 20% Co 3d, 9% Pd 4d, 4% Te 5s, 65% Te 5p and 3% in other orbitals. All the states, of both spins, per eV and atom: 0.550 at the Fermi level. Below it they average 0.510 over 0.3 eV and 0.658 over 1.5 eV, and above it 0.468 and 0.680. Within 1.5 eV of the Fermi level, and averaged over about 0.1 eV, that density is highest (1.08) at −1.35 eV. It is lowest (0.41) at −0.85 eV.", "The remaining notes are on the crystal's structure and ground state.", "The magnetic order is undecided, since the lowest states are too close to rank with confidence. DFT often gives a metal weak moments that the real one lacks, so this one's may not be real.", "In the search of magnetic orders, one start lost its moments as it relaxed, and ended about 11 meV per atom below the ground state that is given, in another structure. So the crystal has a lower form."]}, "run_times": {"this_property": ["Our DFT code, r²SCAN single point with density of states, 4 runs (8 atoms, 12×12×12 k-mesh for the density of states, spin-polarised): from 57 s (7×7×7 k-mesh) to 2.4 min (10×10×10 k-mesh) on 16 vCPUs (AMD EPYC), summing to 6.7 min."]}}